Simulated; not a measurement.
{"material": "Rh on ZnTe(001)", "family": "semiconductors under one contact", "design": {"semiconductor": "ZnTe", "face": "(001)", "contact": "Rh"}, "name": "Rh on ZnTe(001)", "semiconductor": "ZnTe", "semiconductor_face": "(001)", "contact": "Rh", "contact_structure": "fcc", "contact_space_group": "Fm-3m", "spin": "none, so any magnetic order is left out", "terminating_element": null, "segregated_element": null, "method": "Periodic cells of alternating semiconductor and contact, each with two interfaces and its own orientation of the contact, which takes the strain. The learned potential PET-MAD chose each cell's endings and arrangement. Our DFT code then relaxed all but the semiconductor's middle in r²SCAN (PAW, 480 eV). A barrier joins r²SCAN's Fermi level to the bulk's HSE06 band edges through the electrostatic potential in that middle, with spin–orbit coupling in the valence edge. It and the interface energy are means of the cell's two interfaces. The interface energy is against the bulk semiconductor and the strained contact, whose strain energy is the learned potential's, at the chemical potentials given, which are in the middle of any range that is left free, and against the pure element for any added atoms. That with no reservoir has each cell at the potentials that favour it least, of those that the two crystals allow. A relaxation has settled once its forces are under 0.12 eV/Å and the next step promises under 0.03 eV, or once they are under 0.35 eV/Å and two steps have gained under 0.03 eV.", "check_against_measurements": {"summary": "The calculated electron barriers were compared with 84 published values, for cleanly laid metals and a few silicides on 16 semiconductors, and their difference between two semiconductors under one contact was 0.42 eV off (root mean square), or 0.38 eV without two partly finished cases. Diamond, SiC, GaN and ZnO were then set aside, as their barriers had been 0.6 to 1.2 eV off in separate checks of changing the contact, and on the other eleven it was 0.30 eV off, against 0.58 eV for predicting none, with barriers that were 0.16 eV too low on average, and nearly 0.4 eV on ZnS, ZnTe and CdTe. The difference between two contacts on one III–V crystal was worse than predicting none, and so was that between two nitrides or other such compounds on Si or Ge. On Ge, counting a later comparison, six of the seven contacts that were calculated under 0.35 eV measure 0.49 to 0.60. The ordered alloys, InAs, GaSb, AlSb, AlP, BP, BAs, BeTe, CdSe, the polar faces of CdS, compound contacts on any of these but Si and Ge, hole barriers, interface energies and the effect of changing the face are unchecked.", "properties": {"electron barrier": {"bar": "missed, with an error in a change of 0.42 eV, against a bar of 0.40 and 1.50 for predicting no change, once two partly finished cases are counted", "least_change_taken_as_resolved": "0.45 eV"}}, "failed": {"a barrier's change between two contacts on one III–V crystal": "an error in a change of 0.22 eV, against a bar of 0.40 and 0.17 for predicting no change", "a barrier's change between two nitrides or other such compounds on Si or Ge": "an error in a change of 0.36 eV, against a bar of 0.40 and 0.26 for predicting no change"}}, "notes": ["every interface is clean and at 0 K; the search lets the outer 3 to 4 Å of each crystal mix, which for a reactive metal can take up most or all of the contact, as that may be only 11 Å thick", "the search is short and can miss the lowest arrangement, and the barriers have no image lowering or band bending", "the k-mesh is shifted to leave out the zone's centre, so states at a band's very edge aren't sampled; a negative barrier means that the Fermi level lies in the band, and its size is rough", "VASP supplied the band edges' small steps from the k-mesh to the true extrema, and the spin–orbit shift"], "caution": "Some of these results are doubtful; see the notes after them.", "electron_barrier_eV": 1.41, "hole_barrier_eV": 0.55, "hse06_band_gap_eV": 1.96, "interface_energy_J_per_m2": 0.93, "interface_energy_with_no_reservoir_J_per_m2": 1.14, "values_are": "means over the cells", "cells_without_a_result": 0, "barrier_standard_error_eV": 0.1, "barrier_standard_error_is": "from these cells' scatter", "chemical_potentials_against_the_elements_eV": {"Zn": -0.57, "Te": -0.57, "Rh": 0.0}, "cells": [{"contact_face": "(100)", "contact_strains_percent": [1.8, 1.8], "area_angstrom2": 37.4, "formula": "Rh34Te14Zn15", "electron_barrier_eV": 1.16, "hole_barrier_eV": 0.79, "interface_energy_J_per_m2": 0.82, "depth_of_the_deepest_atom_whose_bonding_differs_from_the_bulks_angstrom": 4.6, "k_mesh": [4, 4, 1], "largest_force_eV_per_angstrom": 0.112, "relaxation_settled": true, "thickest_mixed_layer_angstrom": 2.0, "contact_atoms": 34, "contact_atoms_over_3.6_angstrom_from_the_semiconductors": 17, "structure_from_the_learned_potential": {"lattice_angstrom": [[4.324, 4.324, 0.0], [-4.324, 4.324, 0.0], [0.398, 1.958, 33.011]], "species": ["Rh", "Rh", "Rh", "Rh", "Rh", "Rh", "Rh", "Rh", "Rh", "Rh", "Zn", "Zn", "Te", "Zn", "Rh", "Te", "Te", "Zn", "Zn", "Te", "Te", "Zn", "Zn", "Te", "Te", "Zn", "Zn", "Te", "Te", "Zn", "Zn", "Te", "Te", "Zn", "Zn", "Te", "Te", "Rh", "Rh", "Rh", "Te", "Zn", "Zn", "Rh", "Rh", "Rh", "Rh", "Rh", "Rh", "Rh", "Rh", "Rh", "Rh", "Rh", "Rh", "Rh", "Rh", "Rh", "Rh", "Rh", "Rh", "Rh", "Rh"], "cartesian_positions_angstrom": [[-0.146, 0.232, -12.877], [-1.846, 3.664, -12.878], [0.718, 2.826, -12.865], [1.569, 5.423, -12.86], [-1.024, 6.262, -12.861], [2.466, 3.695, -11.046], [0.739, 7.143, -11.013], [-2.752, 5.42, -11.014], [-0.128, 4.53, -10.941], [-1.01, 1.916, -10.946], [-0.956, 6.382, -9.35], [0.781, 2.752, -9.268], [-2.001, 3.77, -9.168], [1.632, 5.245, -9.203], [-0.241, 0.169, -8.83], [0.03, 2.005, -6.857], [-0.05, 6.699, -6.909], [2.162, 6.486, -5.35], [2.162, 2.162, -5.35], [-2.162, 4.324, -3.822], [2.162, 4.324, -3.822], [4.324, 4.324, -2.293], [0.0, 4.324, -2.293], [0.0, 2.162, -0.764], [0.0, 6.486, -0.764], [2.162, 6.486, 0.764], [2.162, 2.162, 0.764], [-2.162, 4.324, 2.293], [2.162, 4.324, 2.293], [4.324, 4.324, 3.822], [0.0, 4.324, 3.822], [0.0, 2.162, 5.35], [0.0, 6.486, 5.35], [2.127, 6.451, 6.904], [2.2, 2.096, 6.856], [2.42, 4.299, 8.437], [-1.984, 4.29, 8.459], [0.621, 2.233, 8.984], [2.931, 5.622, 10.698], [-0.653, 3.864, 10.711], [0.346, 6.329, 10.738], [-3.192, 4.892, 10.876], [1.888, 3.122, 10.946], [-2.33, 3.045, 12.625], [3.722, 3.906, 12.637], [-1.476, 5.654, 12.66], [0.204, 2.19, 12.689], [1.107, 4.768, 12.698], [0.257, 6.545, 14.522], [-0.608, 3.912, 14.539], [2.833, 5.624, 14.528], [1.985, 3.024, 14.527], [-3.201, 4.768, 14.509], [-1.48, 5.627, 16.39], [-2.345, 3.03, 16.397], [1.119, 4.776, 16.4], [0.259, 2.19, 16.393], [3.719, 3.915, 16.387], [-3.205, 4.774, 18.28], [0.243, 6.517, 18.28], [-0.616, 3.906, 18.274], [2.844, 5.632, 18.284], [1.974, 3.048, 18.271]]}, "structure_relaxed_in_r2scan": {"lattice_angstrom": [[4.324, 4.324, 0.0], [-4.324, 4.324, 0.0], [0.409, 1.96, 32.998]], "species": ["Rh", "Rh", "Rh", "Rh", "Rh", "Rh", "Rh", "Rh", "Rh", "Rh", "Zn", "Zn", "Te", "Zn", "Rh", "Te", "Te", "Zn", "Zn", "Te", "Te", "Zn", "Zn", "Te", "Te", "Zn", "Zn", "Te", "Te", "Zn", "Zn", "Te", "Te", "Zn", "Zn", "Te", "Te", "Rh", "Rh", "Rh", "Te", "Zn", "Zn", "Rh", "Rh", "Rh", "Rh", "Rh", "Rh", "Rh", "Rh", "Rh", "Rh", "Rh", "Rh", "Rh", "Rh", "Rh", "Rh", "Rh", "Rh", "Rh", "Rh"], "cartesian_positions_angstrom": [[-0.154, 0.238, -12.866], [-1.846, 3.662, -12.881], [0.731, 2.807, -12.853], [1.566, 5.412, -12.845], [-1.007, 6.258, -12.862], [2.462, 3.682, -11.022], [0.728, 7.146, -11.034], [-2.748, 5.423, -11.021], [-0.128, 4.53, -10.949], [-1.01, 1.905, -10.943], [-0.928, 6.377, -9.332], [0.786, 2.738, -9.265], [-2.009, 3.753, -9.201], [1.633, 5.229, -9.193], [-0.237, 0.178, -8.799], [0.034, 2.016, -6.852], [-0.049, 6.721, -6.884], [2.162, 6.486, -5.35], [2.162, 2.162, -5.35], [-2.162, 4.324, -3.822], [2.162, 4.324, -3.822], [4.324, 4.324, -2.293], [0.0, 4.324, -2.293], [0.0, 2.162, -0.764], [0.0, 6.486, -0.764], [2.162, 6.486, 0.764], [2.162, 2.162, 0.764], [-2.162, 4.324, 2.293], [2.162, 4.324, 2.293], [4.324, 4.324, 3.822], [0.0, 4.324, 3.822], [0.0, 2.162, 5.35], [0.0, 6.486, 5.35], [2.116, 6.436, 6.915], [2.183, 2.103, 6.849], [2.506, 4.288, 8.436], [-2.002, 4.302, 8.444], [0.708, 2.28, 9.008], [2.966, 5.636, 10.713], [-0.678, 3.862, 10.667], [0.378, 6.27, 10.78], [-3.163, 4.908, 10.894], [1.898, 3.164, 10.987], [-2.315, 3.047, 12.63], [3.748, 3.915, 12.659], [-1.473, 5.669, 12.687], [0.221, 2.183, 12.704], [1.108, 4.755, 12.757], [0.265, 6.551, 14.543], [-0.604, 3.908, 14.539], [2.845, 5.62, 14.554], [1.991, 3.031, 14.533], [-3.181, 4.766, 14.528], [-1.466, 5.634, 16.397], [-2.329, 3.036, 16.402], [1.114, 4.764, 16.404], [0.271, 2.177, 16.405], [3.724, 3.917, 16.403], [-3.199, 4.766, 18.283], [0.26, 6.508, 18.284], [-0.606, 3.907, 18.281], [2.85, 5.644, 18.277], [1.994, 3.043, 18.28]]}}, {"contact_face": "(100)", "contact_strains_percent": [-0.2, -0.2], "area_angstrom2": 93.5, "formula": "Rh91Te45Zn40", "electron_barrier_eV": 1.59, "hole_barrier_eV": 0.37, "interface_energy_J_per_m2": 0.91, "rough_electron_barriers_at_the_semiconductors_upper_and_lower_faces_from_the_field_in_its_middle_eV": [1.67, 1.51], "k_mesh": [4, 4, 1], "largest_force_eV_per_angstrom": 0.053, "relaxation_settled": true, "thickest_mixed_layer_angstrom": 2.1, "contact_atoms": 91, "contact_atoms_over_3.6_angstrom_from_the_semiconductors": 61, "structure_from_the_learned_potential": {"lattice_angstrom": [[4.324, 8.647, 0.0], [-8.647, 4.324, 0.0], [2.88, -3.889, 38.765]], "species": ["Rh", "Rh", "Rh", "Rh", "Rh", "Rh", "Rh", "Rh", "Rh", "Rh", "Rh", "Rh", "Rh", "Rh", "Rh", "Rh", "Rh", "Rh", "Rh", "Rh", "Rh", "Rh", "Rh", "Rh", "Rh", "Rh", "Te", "Te", "Te", "Zn", "Te", "Zn", "Zn", "Te", "Zn", "Zn", "Te", "Te", "Te", "Te", "Te", "Zn", "Zn", "Zn", "Zn", "Zn", "Te", "Te", "Te", "Te", "Te", "Zn", "Zn", "Zn", "Zn", "Zn", "Te", "Te", "Te", "Te", "Te", "Zn", "Zn", "Zn", "Zn", "Zn", "Te", "Te", "Te", "Te", "Te", "Zn", "Zn", "Zn", "Zn", "Zn", "Te", "Te", "Te", "Te", "Te", "Zn", "Zn", "Zn", "Zn", "Zn", "Te", "Te", "Te", "Te", "Te", "Zn", "Zn", "Zn", "Zn", "Zn", "Te", "Te", "Te", "Te", "Te", "Zn", "Te", "Rh", "Zn", "Zn", "Zn", "Te", "Te", "Te", "Te", "Rh", "Rh", "Rh", "Rh", "Rh", "Rh", "Rh", "Rh", "Zn", "Rh", "Rh", "Rh", "Rh", "Rh", "Rh", "Rh", "Rh", "Rh", "Rh", "Rh", "Rh", "Rh", "Rh", "Rh", "Rh", "Rh", "Rh", "Rh", "Rh", "Rh", "Rh", "Rh", "Rh", "Rh", "Rh", "Rh", "Rh", "Rh", "Rh", "Rh", "Rh", "Rh", "Rh", "Rh", "Rh", "Rh", "Rh", "Rh", "Rh", "Rh", "Rh", "Rh", "Rh", "Rh", "Rh", "Rh", "Rh", "Rh", "Rh", "Rh", "Rh", "Rh", "Rh", "Rh", "Rh"], "cartesian_positions_angstrom": [[-7.361, 6.488, -16.432], [2.361, 5.841, -16.42], [-5.002, 7.844, -16.402], [-0.045, 4.505, -16.394], [-3.658, 5.489, -16.382], [-6.002, 4.156, -16.369], [-1.358, 6.851, -16.369], [-1.033, 0.847, -16.363], [-4.003, 11.475, -16.362], [0.985, 8.184, -16.358], [-2.661, 9.178, -16.349], [-2.372, 3.204, -16.347], [-0.346, 10.477, -16.321], [0.554, 6.299, -14.63], [1.812, 4.01, -14.58], [-5.538, 6.009, -14.546], [-3.217, 7.346, -14.542], [-0.56, 2.709, -14.54], [-7.847, 4.668, -14.471], [2.78, 7.656, -14.451], [1.5, 10.011, -14.41], [-2.168, 10.959, -14.401], [-4.534, 9.627, -14.406], [-4.147, 3.712, -14.384], [-0.847, 8.561, -14.245], [-1.806, 5.088, -14.231], [-7.415, 6.58, -12.777], [-3.862, 5.676, -12.655], [-4.009, 11.528, -12.64], [2.156, 5.575, -12.656], [-0.333, 10.54, -12.598], [-2.853, 8.834, -12.564], [-1.972, 3.171, -12.523], [-0.612, 6.622, -12.444], [2.199, 8.89, -12.325], [-6.424, 6.542, -10.168], [-2.102, 4.138, -10.034], [-2.304, 8.696, -9.996], [2.206, 4.717, -9.966], [-6.409, 4.085, -9.847], [2.176, 8.454, -9.84], [-0.082, 8.667, -8.529], [-0.038, 4.384, -8.468], [-4.191, 4.232, -8.406], [-8.608, 4.34, -8.369], [-4.29, 8.718, -8.364], [0.002, 10.75, -6.862], [-4.319, 6.474, -6.914], [-4.326, 10.839, -6.819], [0.024, 2.214, -6.895], [-0.027, 6.52, -6.906], [2.162, 6.486, -5.35], [-2.162, 2.162, -5.35], [-2.162, 6.486, -5.35], [-2.162, 10.809, -5.35], [-6.486, 6.486, -5.35], [2.162, 8.647, -3.822], [-2.162, 4.324, -3.822], [-2.162, 8.647, -3.822], [-6.486, 4.324, -3.822], [-6.486, 8.647, -3.822], [-4.324, 8.647, -2.293], [0.0, 0.0, -2.293], [0.0, 4.324, -2.293], [0.0, 8.647, -2.293], [-4.324, 4.324, -2.293], [-4.324, 10.809, -0.764], [0.0, 2.162, -0.764], [0.0, 6.486, -0.764], [0.0, 10.809, -0.764], [-4.324, 6.486, -0.764], [-2.162, 6.486, 0.764], [-2.162, 10.809, 0.764], [-6.486, 6.486, 0.764], [2.162, 6.486, 0.764], [-2.162, 2.162, 0.764], [-2.162, 8.647, 2.293], [-6.486, 4.324, 2.293], [-6.486, 8.647, 2.293], [2.162, 8.647, 2.293], [-2.162, 4.324, 2.293], [0.0, 4.324, 3.822], [0.0, 8.647, 3.822], [-4.324, 4.324, 3.822], [-4.324, 8.647, 3.822], [-8.647, 4.324, 3.822], [0.0, 6.486, 5.35], [0.0, 10.809, 5.35], [-4.324, 6.486, 5.35], [-4.324, 10.809, 5.35], [0.0, 2.162, 5.35], [-6.46, 6.484, 6.845], [2.162, 6.446, 6.96], [-2.204, 2.039, 6.874], [-2.172, 6.515, 6.907], [-2.15, 10.856, 6.938], [-2.315, 4.257, 8.306], [-6.423, 4.434, 8.392], [-2.04, 8.726, 8.428], [2.078, 8.583, 8.476], [-5.986, 8.519, 8.506], [0.133, 3.898, 8.684], [-4.134, 11.601, 10.845], [1.489, 3.403, 10.887], [-6.091, 5.188, 10.899], [-2.402, 9.338, 10.931], [1.144, 8.573, 10.956], [0.103, 5.654, 10.951], [-4.398, 2.6, 10.974], [-0.657, 1.873, 11.001], [-3.446, 6.419, 11.076], [-2.082, 11.743, 12.563], [3.072, 8.411, 12.718], [-4.017, 4.456, 12.761], [-2.599, 2.119, 12.788], [-0.613, 9.406, 12.814], [-1.633, 5.761, 12.854], [-5.317, 6.833, 12.847], [-7.61, 5.503, 12.882], [2.073, 4.79, 12.947], [0.741, 7.09, 12.94], [-0.278, 3.506, 12.964], [-2.943, 8.096, 12.992], [-4.318, 10.321, 12.989], [-4.474, 2.621, 14.719], [-3.762, 12.27, 14.728], [-5.776, 4.936, 14.732], [1.223, 8.95, 14.739], [-2.14, 3.943, 14.756], [-0.808, 1.61, 14.769], [-3.473, 6.235, 14.783], [-2.435, 9.953, 14.772], [-1.11, 7.608, 14.781], [2.541, 6.614, 14.796], [-7.114, 7.277, 14.804], [-4.791, 8.554, 14.831], [0.206, 5.296, 14.835], [-2.633, 2.13, 16.661], [-3.969, 4.429, 16.67], [-1.956, 11.775, 16.652], [-7.61, 5.42, 16.658], [-0.315, 3.439, 16.672], [-1.638, 5.762, 16.681], [-2.946, 8.1, 16.678], [-5.3, 6.744, 16.696], [2.04, 4.771, 16.687], [0.711, 7.128, 16.675], [-0.628, 9.435, 16.657], [-4.281, 10.435, 16.661], [3.025, 8.446, 16.668], [-2.134, 3.937, 18.581], [-3.446, 6.27, 18.575], [-5.791, 4.939, 18.585], [-7.118, 7.269, 18.585], [0.205, 5.273, 18.577], [-1.134, 7.608, 18.576], [-2.456, 9.931, 18.572], [-4.788, 8.601, 18.589], [2.535, 6.601, 18.597], [1.2, 8.93, 18.582], [-4.461, 2.608, 18.584], [-3.789, 12.267, 18.568], [-0.807, 1.608, 18.572], [-1.603, 5.763, 20.468], [-2.958, 8.117, 20.48], [-5.289, 6.776, 20.506], [2.022, 4.78, 20.499], [0.708, 7.109, 20.504], [-0.627, 9.414, 20.495], [-1.991, 11.756, 20.486], [-4.288, 10.429, 20.502], [3.017, 8.429, 20.495], [-2.622, 2.101, 20.491], [-3.952, 4.448, 20.474], [-7.618, 5.435, 20.484], [-0.291, 3.453, 20.497]]}, "structure_relaxed_in_r2scan": {"lattice_angstrom": [[4.324, 8.647, 0.0], [-8.647, 4.324, 0.0], [2.879, -3.889, 38.769]], "species": ["Rh", "Rh", "Rh", "Rh", "Rh", "Rh", "Rh", "Rh", "Rh", "Rh", "Rh", "Rh", "Rh", "Rh", "Rh", "Rh", "Rh", "Rh", "Rh", "Rh", "Rh", "Rh", "Rh", "Rh", "Rh", "Rh", "Te", "Te", "Te", "Zn", "Te", "Zn", "Zn", "Te", "Zn", "Zn", "Te", "Te", "Te", "Te", "Te", "Zn", "Zn", "Zn", "Zn", "Zn", "Te", "Te", "Te", "Te", "Te", "Zn", "Zn", "Zn", "Zn", "Zn", "Te", "Te", "Te", "Te", "Te", "Zn", "Zn", "Zn", "Zn", "Zn", "Te", "Te", "Te", "Te", "Te", "Zn", "Zn", "Zn", "Zn", "Zn", "Te", "Te", "Te", "Te", "Te", "Zn", "Zn", "Zn", "Zn", "Zn", "Te", "Te", "Te", "Te", "Te", "Zn", "Zn", "Zn", "Zn", "Zn", "Te", "Te", "Te", "Te", "Te", "Zn", "Te", "Rh", "Zn", "Zn", "Zn", "Te", "Te", "Te", "Te", "Rh", "Rh", "Rh", "Rh", "Rh", "Rh", "Rh", "Rh", "Zn", "Rh", "Rh", "Rh", "Rh", "Rh", "Rh", "Rh", "Rh", "Rh", "Rh", "Rh", "Rh", "Rh", "Rh", "Rh", "Rh", "Rh", "Rh", "Rh", "Rh", "Rh", "Rh", "Rh", "Rh", "Rh", "Rh", "Rh", "Rh", "Rh", "Rh", "Rh", "Rh", "Rh", "Rh", "Rh", "Rh", "Rh", "Rh", "Rh", "Rh", "Rh", "Rh", "Rh", "Rh", "Rh", "Rh", "Rh", "Rh", "Rh", "Rh", "Rh", "Rh", "Rh", "Rh", "Rh", "Rh"], "cartesian_positions_angstrom": [[-7.359, 6.488, -16.428], [2.352, 5.84, -16.419], [-4.998, 7.847, -16.4], [-0.036, 4.516, -16.394], [-3.663, 5.502, -16.388], [-6.002, 4.162, -16.387], [-1.348, 6.858, -16.358], [-1.04, 0.852, -16.371], [-4.002, 11.485, -16.378], [0.992, 8.171, -16.363], [-2.669, 9.165, -16.363], [-2.358, 3.212, -16.365], [-0.346, 10.477, -16.343], [0.578, 6.3, -14.588], [1.808, 4.017, -14.591], [-5.542, 6.03, -14.555], [-3.208, 7.349, -14.543], [-0.56, 2.708, -14.545], [-7.838, 4.669, -14.495], [2.775, 7.674, -14.461], [1.507, 10.022, -14.427], [-2.173, 10.969, -14.457], [-4.521, 9.627, -14.419], [-4.166, 3.708, -14.447], [-0.846, 8.571, -14.245], [-1.82, 5.062, -14.238], [-7.417, 6.583, -12.799], [-3.878, 5.649, -12.685], [-4.018, 11.529, -12.671], [2.195, 5.519, -12.636], [-0.341, 10.555, -12.632], [-2.883, 8.823, -12.537], [-1.938, 3.16, -12.498], [-0.653, 6.614, -12.467], [2.173, 8.892, -12.332], [-6.427, 6.544, -10.166], [-2.102, 4.122, -10.019], [-2.309, 8.688, -9.974], [2.204, 4.718, -9.964], [-6.403, 4.087, -9.843], [2.175, 8.454, -9.844], [-0.076, 8.679, -8.522], [-0.042, 4.377, -8.451], [-4.202, 4.237, -8.394], [-8.596, 4.344, -8.374], [-4.295, 8.716, -8.343], [0.004, 10.756, -6.858], [-4.319, 6.471, -6.909], [-4.327, 10.846, -6.82], [0.022, 2.206, -6.892], [-0.028, 6.522, -6.908], [2.162, 6.486, -5.35], [-2.162, 2.162, -5.35], [-2.162, 6.486, -5.35], [-2.162, 10.809, -5.35], [-6.486, 6.486, -5.35], [2.162, 8.647, -3.822], [-2.162, 4.324, -3.822], [-2.162, 8.647, -3.822], [-6.486, 4.324, -3.822], [-6.486, 8.647, -3.822], [-4.324, 8.647, -2.293], [0.0, 0.0, -2.293], [0.0, 4.324, -2.293], [0.0, 8.647, -2.293], [-4.324, 4.324, -2.293], [-4.324, 10.809, -0.764], [0.0, 2.162, -0.764], [0.0, 6.486, -0.764], [0.0, 10.809, -0.764], [-4.324, 6.486, -0.764], [-2.162, 6.486, 0.764], [-2.162, 10.809, 0.764], [-6.486, 6.486, 0.764], [2.162, 6.486, 0.764], [-2.162, 2.162, 0.764], [-2.162, 8.647, 2.293], [-6.486, 4.324, 2.293], [-6.486, 8.647, 2.293], [2.162, 8.647, 2.293], [-2.162, 4.324, 2.293], [0.0, 4.324, 3.822], [0.0, 8.647, 3.822], [-4.324, 4.324, 3.822], [-4.324, 8.647, 3.822], [-8.647, 4.324, 3.822], [0.0, 6.486, 5.35], [0.0, 10.809, 5.35], [-4.324, 6.486, 5.35], [-4.324, 10.809, 5.35], [0.0, 2.162, 5.35], [-6.46, 6.485, 6.838], [2.149, 6.426, 6.954], [-2.205, 2.054, 6.864], [-2.168, 6.493, 6.897], [-2.152, 10.838, 6.931], [-2.298, 4.257, 8.311], [-6.396, 4.427, 8.38], [-2.001, 8.713, 8.426], [2.093, 8.585, 8.45], [-5.968, 8.517, 8.493], [0.153, 3.88, 8.644], [-4.158, 11.586, 10.849], [1.495, 3.392, 10.854], [-6.111, 5.21, 10.873], [-2.378, 9.323, 10.92], [1.125, 8.537, 10.909], [0.098, 5.603, 10.98], [-4.386, 2.601, 11.014], [-0.664, 1.884, 11.044], [-3.454, 6.425, 11.106], [-2.107, 11.736, 12.537], [3.046, 8.413, 12.716], [-4.021, 4.459, 12.802], [-2.612, 2.13, 12.857], [-0.609, 9.403, 12.832], [-1.631, 5.784, 12.883], [-5.31, 6.817, 12.873], [-7.598, 5.51, 12.897], [2.079, 4.791, 12.936], [0.72, 7.11, 12.925], [-0.285, 3.516, 12.977], [-2.955, 8.113, 12.994], [-4.317, 10.321, 12.994], [-4.465, 2.632, 14.749], [-3.765, 12.272, 14.735], [-5.783, 4.94, 14.756], [1.226, 8.934, 14.753], [-2.138, 3.959, 14.768], [-0.8, 1.623, 14.77], [-3.473, 6.245, 14.794], [-2.44, 9.952, 14.78], [-1.107, 7.616, 14.785], [2.542, 6.629, 14.802], [-7.107, 7.276, 14.813], [-4.778, 8.57, 14.837], [0.206, 5.297, 14.834], [-2.626, 2.137, 16.662], [-3.972, 4.437, 16.686], [-1.949, 11.772, 16.66], [-7.618, 5.424, 16.665], [-0.307, 3.441, 16.672], [-1.643, 5.768, 16.685], [-2.941, 8.102, 16.682], [-5.289, 6.758, 16.699], [2.042, 4.78, 16.681], [0.712, 7.127, 16.675], [-0.621, 9.443, 16.657], [-4.28, 10.447, 16.662], [3.035, 8.452, 16.674], [-2.129, 3.941, 18.594], [-3.442, 6.275, 18.587], [-5.793, 4.949, 18.598], [-7.116, 7.274, 18.58], [0.202, 5.277, 18.574], [-1.13, 7.611, 18.581], [-2.453, 9.935, 18.571], [-4.787, 8.605, 18.582], [2.537, 6.609, 18.59], [1.197, 8.935, 18.569], [-4.458, 2.617, 18.591], [-3.785, 12.268, 18.582], [-0.81, 1.609, 18.58], [-1.598, 5.772, 20.471], [-2.956, 8.114, 20.489], [-5.287, 6.785, 20.514], [2.026, 4.788, 20.499], [0.713, 7.108, 20.5], [-0.63, 9.423, 20.491], [-1.988, 11.766, 20.495], [-4.297, 10.427, 20.503], [3.024, 8.437, 20.499], [-2.633, 2.11, 20.489], [-3.954, 4.454, 20.485], [-7.619, 5.447, 20.493], [-0.279, 3.445, 20.505]]}}, {"contact_face": "(100)", "contact_strains_percent": [-0.2, -0.2], "area_angstrom2": 93.5, "formula": "Rh84Te45Zn40", "electron_barrier_eV": 1.35, "hole_barrier_eV": 0.61, "interface_energy_J_per_m2": 1.0, "k_mesh": [4, 4, 1], "largest_force_eV_per_angstrom": 0.102, "relaxation_settled": true, "thickest_mixed_layer_angstrom": 2.4, "contact_atoms": 84, "contact_atoms_over_3.6_angstrom_from_the_semiconductors": 46, "structure_from_the_learned_potential": {"lattice_angstrom": [[4.324, 8.647, 0.0], [-8.647, 4.324, 0.0], [4.324, 0.01, 37.912]], "species": ["Rh", "Rh", "Rh", "Rh", "Rh", "Rh", "Rh", "Rh", "Rh", "Rh", "Rh", "Rh", "Rh", "Rh", "Rh", "Rh", "Rh", "Rh", "Rh", "Rh", "Rh", "Rh", "Rh", "Rh", "Te", "Te", "Zn", "Te", "Zn", "Te", "Te", "Zn", "Zn", "Rh", "Zn", "Te", "Te", "Te", "Te", "Te", "Zn", "Zn", "Zn", "Zn", "Zn", "Te", "Te", "Te", "Te", "Te", "Zn", "Zn", "Zn", "Zn", "Zn", "Te", "Te", "Te", "Te", "Te", "Zn", "Zn", "Zn", "Zn", "Zn", "Te", "Te", "Te", "Te", "Te", "Zn", "Zn", "Zn", "Zn", "Zn", "Te", "Te", "Te", "Te", "Te", "Zn", "Zn", "Zn", "Zn", "Zn", "Te", "Te", "Te", "Te", "Te", "Zn", "Zn", "Zn", "Zn", "Zn", "Te", "Te", "Te", "Te", "Te", "Zn", "Zn", "Zn", "Zn", "Rh", "Te", "Rh", "Rh", "Te", "Te", "Te", "Te", "Rh", "Rh", "Rh", "Rh", "Zn", "Rh", "Rh", "Rh", "Rh", "Rh", "Rh", "Rh", "Rh", "Rh", "Rh", "Rh", "Rh", "Rh", "Rh", "Rh", "Rh", "Rh", "Rh", "Rh", "Rh", "Rh", "Rh", "Rh", "Rh", "Rh", "Rh", "Rh", "Rh", "Rh", "Rh", "Rh", "Rh", "Rh", "Rh", "Rh", "Rh", "Rh", "Rh", "Rh", "Rh", "Rh", "Rh", "Rh", "Rh", "Rh", "Rh", "Rh", "Rh", "Rh", "Rh", "Rh", "Rh"], "cartesian_positions_angstrom": [[-6.674, 8.191, -16.193], [-4.305, 11.161, -16.186], [-3.973, 8.475, -16.183], [-0.996, 6.171, -16.157], [-3.689, 5.819, -16.155], [-0.667, 3.525, -16.148], [-0.322, 0.859, -16.144], [1.666, 6.471, -16.13], [-6.323, 5.517, -16.127], [-1.618, 11.495, -16.125], [-1.286, 8.829, -16.114], [1.322, 9.142, -16.099], [-3.337, 3.174, -16.1], [-2.763, 9.989, -14.281], [-2.537, 7.332, -14.285], [-5.231, 7.086, -14.272], [-2.21, 4.663, -14.259], [2.819, 7.98, -14.244], [-1.807, 2.003, -14.25], [-7.476, 4.039, -14.242], [0.18, 7.518, -14.162], [0.834, 2.516, -14.173], [-4.82, 4.348, -14.085], [-0.113, 10.3, -14.078], [-5.272, 9.728, -14.015], [0.141, 5.001, -13.454], [-1.381, 8.687, -12.479], [-0.225, 0.914, -12.46], [1.298, 9.011, -12.411], [-1.799, 11.498, -12.375], [-3.898, 6.075, -12.368], [-2.998, 3.111, -12.349], [-6.554, 6.992, -11.931], [-1.363, 6.231, -11.734], [0.926, 6.614, -10.808], [-2.052, 4.208, -10.057], [2.185, 4.44, -9.999], [-2.055, 8.322, -9.95], [-6.463, 4.858, -9.871], [2.004, 8.788, -9.809], [-4.259, 4.412, -8.5], [-4.286, 8.606, -8.479], [-8.591, 4.318, -8.456], [0.067, 4.193, -8.412], [-0.094, 8.649, -8.248], [-0.018, 10.892, -6.893], [-4.303, 6.506, -6.869], [-4.304, 10.791, -6.949], [-0.012, 2.114, -6.842], [-0.003, 6.398, -6.868], [2.162, 6.486, -5.35], [-2.162, 2.162, -5.35], [-2.162, 6.486, -5.35], [-2.162, 10.809, -5.35], [-6.486, 6.486, -5.35], [2.162, 8.647, -3.822], [-2.162, 4.324, -3.822], [-2.162, 8.647, -3.822], [-6.486, 4.324, -3.822], [-6.486, 8.647, -3.822], [-4.324, 8.647, -2.293], [0.0, 0.0, -2.293], [0.0, 4.324, -2.293], [0.0, 8.647, -2.293], [-4.324, 4.324, -2.293], [-4.324, 10.809, -0.764], [0.0, 2.162, -0.764], [0.0, 6.486, -0.764], [0.0, 10.809, -0.764], [-4.324, 6.486, -0.764], [-2.162, 6.486, 0.764], [-2.162, 10.809, 0.764], [-6.486, 6.486, 0.764], [2.162, 6.486, 0.764], [-2.162, 2.162, 0.764], [-2.162, 8.647, 2.293], [-6.486, 4.324, 2.293], [-6.486, 8.647, 2.293], [2.162, 8.647, 2.293], [-2.162, 4.324, 2.293], [0.0, 4.324, 3.822], [0.0, 8.647, 3.822], [-4.324, 4.324, 3.822], [-4.324, 8.647, 3.822], [-8.647, 4.324, 3.822], [0.0, 6.486, 5.35], [0.0, 10.809, 5.35], [-4.324, 6.486, 5.35], [-4.324, 10.809, 5.35], [0.0, 2.162, 5.35], [-6.481, 6.45, 6.877], [2.192, 6.463, 6.906], [-2.171, 2.163, 6.842], [-2.16, 6.422, 6.844], [-2.192, 10.918, 6.919], [-2.237, 8.632, 8.292], [-2.275, 4.277, 8.403], [2.129, 4.267, 8.411], [2.468, 8.702, 8.423], [-6.627, 4.41, 8.589], [0.094, 8.49, 9.432], [-0.105, 3.555, 9.812], [-4.369, 8.183, 9.988], [-4.4, 4.574, 10.078], [-0.014, 0.84, 10.29], [-1.724, 6.376, 11.732], [0.331, 8.065, 11.825], [-4.342, 6.468, 11.872], [-2.068, 1.367, 11.888], [1.898, 5.846, 11.878], [-6.972, 6.32, 11.938], [-1.555, 9.913, 11.914], [-5.742, 3.855, 12.225], [-0.304, 4.242, 12.235], [-3.076, 3.915, 12.258], [-4.074, 9.289, 12.241], [-4.117, 12.03, 12.28], [-2.291, 8.16, 14.011], [-4.305, 2.505, 14.157], [-2.67, 10.847, 14.127], [2.991, 8.83, 14.159], [-1.609, 2.826, 14.155], [-7.314, 4.87, 14.182], [-5.351, 10.52, 14.179], [-1.974, 5.492, 14.175], [0.667, 5.891, 14.198], [-4.974, 7.815, 14.195], [1.051, 3.183, 14.213], [-4.631, 5.167, 14.214], [0.356, 8.544, 14.332], [-3.474, 6.675, 16.029], [-3.801, 9.337, 16.018], [-0.491, 4.35, 16.066], [-0.857, 7.022, 16.038], [-1.178, 9.68, 16.046], [-5.827, 3.676, 16.06], [-6.122, 6.339, 16.068], [2.177, 4.677, 16.066], [1.839, 7.341, 16.065], [1.508, 10.038, 16.074], [-3.151, 4.013, 16.073], [-4.157, 12.0, 16.054], [-0.158, 1.681, 16.052], [-2.336, 8.182, 17.968], [-2.666, 10.831, 17.952], [0.661, 5.859, 17.97], [0.337, 8.515, 17.975], [-4.326, 2.515, 17.962], [-4.641, 5.177, 17.995], [-4.993, 7.838, 17.955], [-5.32, 10.5, 17.952], [3.022, 8.847, 17.971], [-1.663, 2.861, 17.966], [-1.997, 5.521, 17.948], [-7.295, 4.844, 17.979], [0.986, 3.184, 17.952], [-1.163, 9.687, 19.866], [-5.808, 3.69, 19.883], [1.85, 7.343, 19.86], [1.52, 9.999, 19.881], [-3.138, 4.017, 19.883], [-3.494, 6.678, 19.888], [-3.84, 9.347, 19.874], [-4.144, 12.004, 19.898], [-0.144, 1.688, 19.882], [-0.505, 4.352, 19.889], [-0.839, 7.005, 19.863], [-6.166, 6.356, 19.886], [2.15, 4.684, 19.88]]}, "structure_relaxed_in_r2scan": {"lattice_angstrom": [[4.324, 8.647, 0.0], [-8.647, 4.324, 0.0], [4.33, 0.004, 37.919]], "species": ["Rh", "Rh", "Rh", "Rh", "Rh", "Rh", "Rh", "Rh", "Rh", "Rh", "Rh", "Rh", "Rh", "Rh", "Rh", "Rh", "Rh", "Rh", "Rh", "Rh", "Rh", "Rh", "Rh", "Rh", "Te", "Te", "Zn", "Te", "Zn", "Te", "Te", "Zn", "Zn", "Rh", "Zn", "Te", "Te", "Te", "Te", "Te", "Zn", "Zn", "Zn", "Zn", "Zn", "Te", "Te", "Te", "Te", "Te", "Zn", "Zn", "Zn", "Zn", "Zn", "Te", "Te", "Te", "Te", "Te", "Zn", "Zn", "Zn", "Zn", "Zn", "Te", "Te", "Te", "Te", "Te", "Zn", "Zn", "Zn", "Zn", "Zn", "Te", "Te", "Te", "Te", "Te", "Zn", "Zn", "Zn", "Zn", "Zn", "Te", "Te", "Te", "Te", "Te", "Zn", "Zn", "Zn", "Zn", "Zn", "Te", "Te", "Te", "Te", "Te", "Zn", "Zn", "Zn", "Zn", "Rh", "Te", "Rh", "Rh", "Te", "Te", "Te", "Te", "Rh", "Rh", "Rh", "Rh", "Zn", "Rh", "Rh", "Rh", "Rh", "Rh", "Rh", "Rh", "Rh", "Rh", "Rh", "Rh", "Rh", "Rh", "Rh", "Rh", "Rh", "Rh", "Rh", "Rh", "Rh", "Rh", "Rh", "Rh", "Rh", "Rh", "Rh", "Rh", "Rh", "Rh", "Rh", "Rh", "Rh", "Rh", "Rh", "Rh", "Rh", "Rh", "Rh", "Rh", "Rh", "Rh", "Rh", "Rh", "Rh", "Rh", "Rh", "Rh", "Rh", "Rh", "Rh", "Rh", "Rh"], "cartesian_positions_angstrom": [[-6.682, 8.195, -16.189], [-4.315, 11.177, -16.193], [-3.978, 8.487, -16.185], [-1.006, 6.166, -16.149], [-3.697, 5.836, -16.168], [-0.692, 3.529, -16.144], [-0.329, 0.877, -16.151], [1.665, 6.477, -16.132], [-6.332, 5.544, -16.141], [-1.639, 11.502, -16.14], [-1.313, 8.822, -16.128], [1.312, 9.142, -16.109], [-3.347, 3.181, -16.121], [-2.779, 10.001, -14.289], [-2.54, 7.355, -14.306], [-5.249, 7.113, -14.246], [-2.238, 4.666, -14.251], [2.797, 7.987, -14.244], [-1.834, 2.003, -14.268], [-7.494, 4.055, -14.277], [0.166, 7.509, -14.165], [0.817, 2.551, -14.15], [-4.863, 4.377, -14.167], [-0.126, 10.291, -14.094], [-5.292, 9.737, -14.049], [0.1, 5.015, -13.428], [-1.424, 8.692, -12.477], [-0.256, 0.907, -12.494], [1.256, 8.976, -12.397], [-1.778, 11.508, -12.42], [-3.832, 6.036, -12.436], [-2.982, 3.087, -12.336], [-6.533, 6.947, -11.922], [-1.297, 6.248, -11.665], [0.964, 6.587, -10.745], [-2.022, 4.21, -10.045], [2.212, 4.424, -9.986], [-2.053, 8.353, -9.938], [-6.465, 4.851, -9.868], [2.007, 8.788, -9.788], [-4.247, 4.412, -8.516], [-4.267, 8.595, -8.462], [-8.584, 4.299, -8.457], [0.095, 4.182, -8.398], [-0.1, 8.656, -8.235], [-0.014, 10.896, -6.886], [-4.303, 6.494, -6.863], [-4.303, 10.782, -6.94], [-0.01, 2.098, -6.838], [0.0, 6.4, -6.864], [2.162, 6.486, -5.35], [-2.162, 2.162, -5.35], [-2.162, 6.486, -5.35], [-2.162, 10.809, -5.35], [-6.486, 6.486, -5.35], [2.162, 8.647, -3.822], [-2.162, 4.324, -3.822], [-2.162, 8.647, -3.822], [-6.486, 4.324, -3.822], [-6.486, 8.647, -3.822], [-4.324, 8.647, -2.293], [0.0, 0.0, -2.293], [0.0, 4.324, -2.293], [0.0, 8.647, -2.293], [-4.324, 4.324, -2.293], [-4.324, 10.809, -0.764], [0.0, 2.162, -0.764], [0.0, 6.486, -0.764], [0.0, 10.809, -0.764], [-4.324, 6.486, -0.764], [-2.162, 6.486, 0.764], [-2.162, 10.809, 0.764], [-6.486, 6.486, 0.764], [2.162, 6.486, 0.764], [-2.162, 2.162, 0.764], [-2.162, 8.647, 2.293], [-6.486, 4.324, 2.293], [-6.486, 8.647, 2.293], [2.162, 8.647, 2.293], [-2.162, 4.324, 2.293], [0.0, 4.324, 3.822], [0.0, 8.647, 3.822], [-4.324, 4.324, 3.822], [-4.324, 8.647, 3.822], [-8.647, 4.324, 3.822], [0.0, 6.486, 5.35], [0.0, 10.809, 5.35], [-4.324, 6.486, 5.35], [-4.324, 10.809, 5.35], [0.0, 2.162, 5.35], [-6.483, 6.437, 6.878], [2.192, 6.473, 6.907], [-2.167, 2.134, 6.843], [-2.156, 6.427, 6.836], [-2.191, 10.944, 6.919], [-2.25, 8.646, 8.268], [-2.263, 4.27, 8.368], [2.143, 4.266, 8.394], [2.459, 8.687, 8.45], [-6.622, 4.42, 8.6], [0.056, 8.51, 9.429], [-0.093, 3.616, 9.787], [-4.358, 8.145, 9.974], [-4.365, 4.602, 10.085], [-0.011, 0.858, 10.299], [-1.684, 6.324, 11.723], [0.316, 8.047, 11.808], [-4.27, 6.481, 11.88], [-2.063, 1.382, 11.894], [1.892, 5.841, 11.863], [-6.927, 6.28, 11.946], [-1.552, 9.909, 12.022], [-5.752, 3.871, 12.2], [-0.313, 4.179, 12.227], [-3.077, 3.886, 12.265], [-4.102, 9.316, 12.216], [-4.128, 12.032, 12.284], [-2.304, 8.166, 14.034], [-4.326, 2.499, 14.153], [-2.7, 10.876, 14.179], [3.004, 8.854, 14.164], [-1.621, 2.842, 14.184], [-7.333, 4.871, 14.183], [-5.36, 10.535, 14.163], [-1.976, 5.501, 14.171], [0.665, 5.882, 14.19], [-4.996, 7.824, 14.172], [1.072, 3.181, 14.208], [-4.65, 5.16, 14.213], [0.369, 8.539, 14.313], [-3.489, 6.668, 16.029], [-3.815, 9.342, 16.044], [-0.494, 4.358, 16.059], [-0.856, 7.025, 16.046], [-1.172, 9.68, 16.06], [-5.829, 3.683, 16.075], [-6.124, 6.345, 16.073], [2.175, 4.683, 16.075], [1.836, 7.342, 16.058], [1.504, 10.026, 16.081], [-3.163, 4.012, 16.068], [-4.169, 12.013, 16.075], [-0.152, 1.694, 16.067], [-2.337, 8.176, 17.981], [-2.671, 10.832, 17.958], [0.665, 5.86, 17.963], [0.331, 8.516, 17.969], [-4.328, 2.518, 17.979], [-4.642, 5.182, 18.006], [-4.996, 7.837, 17.969], [-5.323, 10.501, 17.964], [3.006, 8.856, 17.965], [-1.67, 2.868, 17.964], [-1.996, 5.525, 17.946], [-7.298, 4.846, 17.987], [0.986, 3.188, 17.955], [-1.163, 9.679, 19.881], [-5.803, 3.69, 19.884], [1.85, 7.347, 19.865], [1.52, 10.006, 19.88], [-3.133, 4.038, 19.894], [-3.501, 6.685, 19.891], [-3.843, 9.344, 19.892], [-4.146, 12.005, 19.902], [-0.149, 1.693, 19.888], [-0.494, 4.352, 19.879], [-0.834, 7.0, 19.863], [-6.177, 6.345, 19.89], [2.15, 4.685, 19.887]]}}, {"contact_face": "(111)", "contact_strains_percent": [1.8, -2.1], "area_angstrom2": 93.5, "formula": "Rh90Te45Zn40", "electron_barrier_eV": 1.52, "hole_barrier_eV": 0.43, "interface_energy_J_per_m2": 0.98, "rough_electron_barriers_at_the_semiconductors_upper_and_lower_faces_from_the_field_in_its_middle_eV": [1.62, 1.43], "k_mesh": [4, 4, 1], "largest_force_eV_per_angstrom": 0.073, "relaxation_settled": true, "thickest_mixed_layer_angstrom": 2.3, "contact_atoms": 90, "contact_atoms_over_3.6_angstrom_from_the_semiconductors": 54, "structure_from_the_learned_potential": {"lattice_angstrom": [[4.324, 8.647, 0.0], [-8.647, 4.324, 0.0], [0.263, -0.378, 38.908]], "species": ["Rh", "Rh", "Rh", "Rh", "Rh", "Rh", "Rh", "Rh", "Rh", "Rh", "Rh", "Rh", "Rh", "Rh", "Rh", "Rh", "Rh", "Rh", "Rh", "Rh", "Rh", "Rh", "Rh", "Rh", "Rh", "Rh", "Rh", "Zn", "Rh", "Rh", "Te", "Zn", "Te", "Te", "Zn", "Te", "Te", "Rh", "Zn", "Zn", "Te", "Te", "Te", "Te", "Te", "Zn", "Zn", "Zn", "Zn", "Zn", "Te", "Te", "Te", "Te", "Te", "Zn", "Zn", "Zn", "Zn", "Zn", "Te", "Te", "Te", "Te", "Te", "Zn", "Zn", "Zn", "Zn", "Zn", "Te", "Te", "Te", "Te", "Te", "Zn", "Zn", "Zn", "Zn", "Zn", "Te", "Te", "Te", "Te", "Te", "Zn", "Zn", "Zn", "Zn", "Zn", "Te", "Te", "Te", "Te", "Te", "Zn", "Zn", "Zn", "Zn", "Zn", "Te", "Te", "Te", "Te", "Te", "Zn", "Zn", "Rh", "Te", "Zn", "Zn", "Te", "Te", "Te", "Te", "Rh", "Rh", "Rh", "Rh", "Zn", "Rh", "Rh", "Rh", "Rh", "Rh", "Rh", "Rh", "Rh", "Rh", "Rh", "Rh", "Rh", "Rh", "Rh", "Rh", "Rh", "Rh", "Rh", "Rh", "Rh", "Rh", "Rh", "Rh", "Rh", "Rh", "Rh", "Rh", "Rh", "Rh", "Rh", "Rh", "Rh", "Rh", "Rh", "Rh", "Rh", "Rh", "Rh", "Rh", "Rh", "Rh", "Rh", "Rh", "Rh", "Rh", "Rh", "Rh", "Rh", "Rh", "Rh", "Rh", "Rh", "Rh", "Rh", "Rh"], "cartesian_positions_angstrom": [[-1.724, 5.737, -17.007], [-2.319, 3.128, -16.998], [0.283, 4.008, -17.008], [-4.333, 4.868, -16.99], [-6.332, 6.595, -16.99], [-3.76, 7.459, -16.981], [-3.185, 10.075, -16.968], [-5.796, 9.19, -16.967], [0.856, 6.604, -16.975], [-0.314, 1.39, -16.947], [-1.162, 8.349, -16.958], [1.417, 9.184, -16.958], [-0.613, 10.919, -16.934], [3.442, 7.464, -16.953], [-6.951, 3.995, -16.9], [0.831, 2.599, -14.858], [-1.237, 4.267, -14.852], [-3.814, 3.433, -14.842], [-2.729, 8.61, -14.836], [-0.707, 6.89, -14.805], [-4.776, 10.302, -14.798], [-3.224, 6.008, -14.775], [-1.85, 1.679, -14.79], [-5.833, 5.145, -14.769], [-5.266, 7.72, -14.731], [1.333, 5.164, -14.738], [-0.073, 9.415, -14.707], [1.915, 7.742, -14.763], [-2.102, 11.186, -14.568], [-8.453, 4.308, -14.587], [-0.254, 1.803, -12.733], [-1.502, 8.134, -12.705], [-3.892, 11.266, -12.643], [-0.278, 5.52, -12.66], [-5.922, 9.04, -12.657], [-4.657, 6.072, -12.648], [-4.502, 2.292, -12.617], [-2.61, 4.199, -12.512], [-2.246, 2.2, -10.785], [-2.081, 10.915, -10.519], [-6.42, 8.63, -10.094], [2.152, 8.436, -10.027], [-2.102, 8.428, -10.042], [-6.525, 4.642, -9.786], [-2.279, 4.578, -9.817], [0.079, 4.343, -8.538], [-4.39, 8.625, -8.494], [0.088, 8.58, -8.423], [4.221, 8.662, -8.368], [-4.429, 4.338, -8.256], [-0.008, 10.754, -6.878], [-4.316, 6.544, -6.84], [-4.314, 10.776, -6.901], [-0.012, 2.218, -6.898], [0.007, 6.445, -6.885], [2.162, 6.486, -5.35], [-2.162, 2.162, -5.35], [-2.162, 6.486, -5.35], [-2.162, 10.809, -5.35], [-6.486, 6.486, -5.35], [2.162, 8.647, -3.822], [-2.162, 4.324, -3.822], [-2.162, 8.647, -3.822], [-6.486, 4.324, -3.822], [-6.486, 8.647, -3.822], [-4.324, 8.647, -2.293], [0.0, 0.0, -2.293], [0.0, 4.324, -2.293], [0.0, 8.647, -2.293], [-4.324, 4.324, -2.293], [-4.324, 10.809, -0.764], [0.0, 2.162, -0.764], [0.0, 6.486, -0.764], [0.0, 10.809, -0.764], [-4.324, 6.486, -0.764], [-2.162, 6.486, 0.764], [-2.162, 10.809, 0.764], [-6.486, 6.486, 0.764], [2.162, 6.486, 0.764], [-2.162, 2.162, 0.764], [-2.162, 8.647, 2.293], [-6.486, 4.324, 2.293], [-6.486, 8.647, 2.293], [2.162, 8.647, 2.293], [-2.162, 4.324, 2.293], [0.0, 4.324, 3.822], [0.0, 8.647, 3.822], [-4.324, 4.324, 3.822], [-4.324, 8.647, 3.822], [-8.647, 4.324, 3.822], [0.0, 6.486, 5.35], [0.0, 10.809, 5.35], [-4.324, 6.486, 5.35], [-4.324, 10.809, 5.35], [0.0, 2.162, 5.35], [-6.482, 6.505, 6.971], [2.182, 6.53, 6.888], [-2.169, 2.214, 6.909], [-2.162, 6.419, 6.9], [-2.171, 10.85, 6.834], [-2.397, 8.656, 8.253], [2.426, 8.698, 8.376], [-6.273, 4.275, 8.377], [1.934, 4.392, 8.381], [-2.322, 4.294, 8.643], [0.004, 8.628, 8.997], [-6.148, 8.955, 10.897], [-6.565, 3.858, 10.958], [-4.617, 11.275, 10.944], [-4.046, 4.491, 10.941], [-1.314, 3.881, 11.062], [-0.107, 6.619, 11.029], [0.961, 2.001, 11.054], [-3.742, 7.271, 11.022], [-0.481, 10.414, 11.068], [-1.986, 6.861, 12.876], [-6.606, 7.713, 13.065], [-0.589, 2.48, 13.111], [2.617, 6.046, 13.081], [3.156, 8.62, 13.165], [-3.135, 1.672, 13.145], [-4.58, 5.983, 13.125], [0.041, 5.098, 13.13], [-4.026, 8.642, 13.168], [-3.398, 11.224, 13.19], [-2.585, 4.252, 13.195], [0.592, 7.751, 13.215], [-1.449, 9.451, 13.22], [-5.154, 3.421, 13.238], [-7.135, 5.126, 13.285], [-1.49, 5.413, 15.306], [-5.548, 8.869, 15.316], [0.517, 3.665, 15.313], [1.677, 8.872, 15.359], [-3.5, 7.137, 15.313], [-2.075, 2.802, 15.354], [-4.959, 11.466, 15.356], [-0.063, 1.079, 15.377], [1.106, 6.274, 15.341], [-0.934, 7.993, 15.355], [-2.961, 9.731, 15.365], [-6.096, 6.281, 15.37], [-4.091, 4.543, 15.381], [-0.344, 10.592, 15.379], [-6.69, 3.672, 15.425], [1.579, 4.812, 17.512], [1.015, 2.21, 17.559], [-3.901, 12.594, 17.554], [-4.478, 10.0, 17.559], [-0.443, 6.536, 17.531], [-0.998, 3.947, 17.532], [-1.586, 1.36, 17.56], [2.16, 7.406, 17.534], [-2.46, 8.262, 17.522], [-3.016, 5.68, 17.516], [-3.614, 3.072, 17.567], [0.134, 9.125, 17.551], [-5.037, 7.415, 17.527], [-5.613, 4.818, 17.569], [-1.875, 10.861, 17.575], [0.064, 5.078, 19.713], [-0.523, 2.489, 19.738], [3.216, 8.539, 19.768], [2.638, 5.945, 19.751], [-1.964, 6.809, 19.746], [-2.542, 4.216, 19.746], [-3.132, 1.614, 19.737], [0.615, 7.67, 19.757], [-3.982, 8.547, 19.745], [-4.54, 5.953, 19.727], [-5.142, 3.353, 19.788], [-1.393, 9.405, 19.734], [-6.568, 7.657, 19.711], [-7.164, 5.07, 19.789], [-3.413, 11.13, 19.746]]}, "structure_relaxed_in_r2scan": {"lattice_angstrom": [[4.324, 8.647, 0.0], [-8.647, 4.324, 0.0], [0.26, -0.389, 38.922]], "species": ["Rh", "Rh", "Rh", "Rh", "Rh", "Rh", "Rh", "Rh", "Rh", "Rh", "Rh", "Rh", "Rh", "Rh", "Rh", "Rh", "Rh", "Rh", "Rh", "Rh", "Rh", "Rh", "Rh", "Rh", "Rh", "Rh", "Rh", "Zn", "Rh", "Rh", "Te", "Zn", "Te", "Te", "Zn", "Te", "Te", "Rh", "Zn", "Zn", "Te", "Te", "Te", "Te", "Te", "Zn", "Zn", "Zn", "Zn", "Zn", "Te", "Te", "Te", "Te", "Te", "Zn", "Zn", "Zn", "Zn", "Zn", "Te", "Te", "Te", "Te", "Te", "Zn", "Zn", "Zn", "Zn", "Zn", "Te", "Te", "Te", "Te", "Te", "Zn", "Zn", "Zn", "Zn", "Zn", "Te", "Te", "Te", "Te", "Te", "Zn", "Zn", "Zn", "Zn", "Zn", "Te", "Te", "Te", "Te", "Te", "Zn", "Zn", "Zn", "Zn", "Zn", "Te", "Te", "Te", "Te", "Te", "Zn", "Zn", "Rh", "Te", "Zn", "Zn", "Te", "Te", "Te", "Te", "Rh", "Rh", "Rh", "Rh", "Zn", "Rh", "Rh", "Rh", "Rh", "Rh", "Rh", "Rh", "Rh", "Rh", "Rh", "Rh", "Rh", "Rh", "Rh", "Rh", "Rh", "Rh", "Rh", "Rh", "Rh", "Rh", "Rh", "Rh", "Rh", "Rh", "Rh", "Rh", "Rh", "Rh", "Rh", "Rh", "Rh", "Rh", "Rh", "Rh", "Rh", "Rh", "Rh", "Rh", "Rh", "Rh", "Rh", "Rh", "Rh", "Rh", "Rh", "Rh", "Rh", "Rh", "Rh", "Rh", "Rh", "Rh", "Rh", "Rh"], "cartesian_positions_angstrom": [[-1.723, 5.732, -17.017], [-2.315, 3.127, -17.0], [0.289, 4.005, -17.01], [-4.326, 4.868, -16.994], [-6.338, 6.598, -16.97], [-3.75, 7.46, -16.982], [-3.178, 10.072, -16.964], [-5.792, 9.19, -16.964], [0.853, 6.605, -16.978], [-0.307, 1.395, -16.96], [-1.161, 8.341, -16.96], [1.428, 9.186, -16.978], [-0.606, 10.916, -16.944], [3.448, 7.459, -16.964], [-6.948, 3.993, -16.926], [0.808, 2.576, -14.836], [-1.254, 4.27, -14.87], [-3.821, 3.402, -14.85], [-2.712, 8.6, -14.82], [-0.714, 6.89, -14.795], [-4.788, 10.292, -14.779], [-3.234, 5.998, -14.787], [-1.824, 1.68, -14.807], [-5.834, 5.138, -14.801], [-5.274, 7.724, -14.724], [1.333, 5.144, -14.746], [-0.09, 9.42, -14.728], [1.917, 7.746, -14.756], [-2.095, 11.175, -14.581], [-8.44, 4.306, -14.6], [-0.309, 1.796, -12.728], [-1.506, 8.143, -12.689], [-3.859, 11.265, -12.668], [-0.285, 5.506, -12.676], [-5.924, 9.034, -12.643], [-4.671, 6.044, -12.678], [-4.484, 2.271, -12.607], [-2.59, 4.197, -12.492], [-2.243, 2.222, -10.736], [-2.035, 10.924, -10.512], [-6.419, 8.589, -10.099], [2.15, 8.447, -10.016], [-2.095, 8.437, -10.048], [-6.531, 4.656, -9.801], [-2.287, 4.599, -9.797], [0.071, 4.348, -8.537], [-4.397, 8.632, -8.49], [0.089, 8.588, -8.414], [4.228, 8.666, -8.368], [-4.444, 4.341, -8.258], [-0.012, 10.759, -6.876], [-4.318, 6.548, -6.838], [-4.314, 10.782, -6.905], [-0.01, 2.218, -6.894], [0.008, 6.45, -6.883], [2.162, 6.486, -5.35], [-2.162, 2.162, -5.35], [-2.162, 6.486, -5.35], [-2.162, 10.809, -5.35], [-6.486, 6.486, -5.35], [2.162, 8.647, -3.822], [-2.162, 4.324, -3.822], [-2.162, 8.647, -3.822], [-6.486, 4.324, -3.822], [-6.486, 8.647, -3.822], [-4.324, 8.647, -2.293], [0.0, 0.0, -2.293], [0.0, 4.324, -2.293], [0.0, 8.647, -2.293], [-4.324, 4.324, -2.293], [-4.324, 10.809, -0.764], [0.0, 2.162, -0.764], [0.0, 6.486, -0.764], [0.0, 10.809, -0.764], [-4.324, 6.486, -0.764], [-2.162, 6.486, 0.764], [-2.162, 10.809, 0.764], [-6.486, 6.486, 0.764], [2.162, 6.486, 0.764], [-2.162, 2.162, 0.764], [-2.162, 8.647, 2.293], [-6.486, 4.324, 2.293], [-6.486, 8.647, 2.293], [2.162, 8.647, 2.293], [-2.162, 4.324, 2.293], [0.0, 4.324, 3.822], [0.0, 8.647, 3.822], [-4.324, 4.324, 3.822], [-4.324, 8.647, 3.822], [-8.647, 4.324, 3.822], [0.0, 6.486, 5.35], [0.0, 10.809, 5.35], [-4.324, 6.486, 5.35], [-4.324, 10.809, 5.35], [0.0, 2.162, 5.35], [-6.486, 6.524, 6.963], [2.185, 6.545, 6.884], [-2.169, 2.207, 6.898], [-2.161, 6.428, 6.892], [-2.162, 10.86, 6.818], [-2.409, 8.669, 8.235], [2.428, 8.7, 8.386], [-6.304, 4.295, 8.346], [1.943, 4.416, 8.389], [-2.325, 4.29, 8.636], [-0.007, 8.655, 8.946], [-6.158, 8.954, 10.904], [-6.545, 3.859, 10.921], [-4.6, 11.294, 10.947], [-4.021, 4.516, 10.959], [-1.336, 3.865, 11.055], [-0.138, 6.647, 11.077], [0.95, 2.007, 11.079], [-3.726, 7.276, 11.037], [-0.511, 10.452, 11.06], [-1.999, 6.868, 12.94], [-6.621, 7.696, 13.072], [-0.599, 2.475, 13.119], [2.611, 6.03, 13.061], [3.148, 8.612, 13.144], [-3.156, 1.672, 13.152], [-4.578, 5.983, 13.139], [0.037, 5.092, 13.12], [-4.02, 8.644, 13.186], [-3.393, 11.227, 13.198], [-2.588, 4.233, 13.197], [0.604, 7.75, 13.238], [-1.435, 9.453, 13.217], [-5.16, 3.417, 13.222], [-7.131, 5.111, 13.293], [-1.498, 5.408, 15.32], [-5.551, 8.87, 15.322], [0.526, 3.665, 15.318], [1.67, 8.869, 15.373], [-3.505, 7.137, 15.336], [-2.073, 2.8, 15.36], [-4.962, 11.456, 15.361], [-0.068, 1.074, 15.393], [1.097, 6.273, 15.346], [-0.932, 7.995, 15.359], [-2.969, 9.734, 15.367], [-6.091, 6.271, 15.381], [-4.087, 4.539, 15.381], [-0.352, 10.59, 15.398], [-6.684, 3.671, 15.428], [1.582, 4.815, 17.524], [1.017, 2.213, 17.57], [-3.898, 12.594, 17.574], [-4.475, 9.99, 17.569], [-0.441, 6.539, 17.547], [-0.993, 3.944, 17.536], [-1.578, 1.35, 17.572], [2.154, 7.403, 17.556], [-2.459, 8.26, 17.533], [-3.02, 5.673, 17.531], [-3.612, 3.07, 17.58], [0.134, 9.123, 17.573], [-5.053, 7.412, 17.543], [-5.619, 4.818, 17.591], [-1.88, 10.859, 17.58], [0.066, 5.071, 19.717], [-0.528, 2.48, 19.736], [3.217, 8.524, 19.759], [2.646, 5.938, 19.76], [-1.961, 6.802, 19.743], [-2.537, 4.206, 19.745], [-3.128, 1.608, 19.739], [0.614, 7.663, 19.768], [-3.98, 8.541, 19.758], [-4.543, 5.948, 19.736], [-5.141, 3.344, 19.788], [-1.393, 9.399, 19.745], [-6.574, 7.658, 19.729], [-7.16, 5.063, 19.794], [-3.408, 11.122, 19.74]]}}], "notes_on_the_results": {"notes": ["in cells 2, 3 and 4 the two interfaces together are rich in the semiconductor's anions, as the search could choose among a face's endings and add atoms; a real contact with fewer to draw on could have another barrier", "in all of its cells the two crystals have mixed, so the interface isn't abrupt: the barrier there is that of the mixed layer found, and not of the contact's own crystal and face, and the interface energy includes the heat of that reaction, as far as this thin cell and short search let it go", "the search could add or remove atoms at the chemical potentials given, as if from a reservoir, and the interface energy includes what that gained; had the two crystals been their only source, with pure elements left over, the same cells would give 1.14 J/m², or less if those elements reacted in turn", "the calculated gap is 0.2 to 0.4 eV narrower than the measured one"]}, "run_times": ["structure search with the learned potential PET-MAD, 4 runs (63 to 176 atoms): 698 to 1,413 s each on 16 vCPUs (AMD EPYC).", "r²SCAN relaxation in our DFT code, 4 runs (63 to 176 atoms): 54 to 402 s each on 16 vCPUs (AMD EPYC, Intel Xeon).", "r²SCAN single point in our DFT code (63 atoms): 153 s on 16 vCPUs (Intel Xeon).", "r²SCAN single point in our DFT code, 3 runs (169 to 176 atoms): 246 to 348 s each on 60 vCPUs (AMD EPYC)."]}